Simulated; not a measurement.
{"formula": "LaMnNiSi2", "space_group": "I-4m2", "property": "magnetic ground state among collinear orders", "method": {"name": "r²SCAN", "program": "dft", "known_error": "On metals of V to Ni other than oxides and halides in our tests, it told rightly whether a magnet has a net moment or is an antiferromagnet in 82 of 96, made strong magnets' net moments 14% too large on average, and gave moments to 13 of 22 that have no magnetic order. Its competing phases and elements may have used any of our builds. Put on one zero, their energies agreed within 0.13 meV per atom in nine of ten, but about one magnetic run in fifty ended in another state."}, "notes": ["The moments are spins alone, and a site's is that within a sphere whose radius is about 0.4 of its atom's shortest bond.", "The polarisation is averaged over about 0.1 eV.", "Moments that are too large can reverse the polarisation's sign, as they do in iron.", "In our tests r²SCAN made most magnetic metals' net moments too large, a few by over half. A weak moment can be several times too large, and even a large one may not be real."], "caution": "Some of these results are doubtful; see the notes after them.", "values": {"magnetic_order": "ferromagnetic", "kind_of_order_is_decided_in_this_method": true, "net_moment_μB_per_formula_unit": 4.02, "magnetisation_T": 0.54, "site_moments_μB": {"La": 0.04, "Mn": 3.49, "Ni": 0.31, "Si": -0.05}, "spin_polarisation_at_fermi_level_percent": 10, "list_of_orders": [{"order": "parallel spins", "energy_meV_per_magnetic_atom": 0}, {"order": "spins opposed in 1/4 of the Mn–Mn pairs at 4.14 Å and 1/4 at 5.84 Å", "energy_meV_per_magnetic_atom": 34}, {"order": "spins opposed in half of the Mn–Mn pairs at 4.14 Å and half at 5.84 Å", "energy_meV_per_magnetic_atom": 82}, {"order": "spins opposed in all of the Mn–Mn pairs at 4.14 Å and half at 5.84 Å", "energy_meV_per_magnetic_atom": 89}]}, "structure": {"cell": {"a": 4.142, "c": 10.095}, "sites": [["La", "2a", 0, 0, 0], ["Mn", "2c", 0, 0.5, 0.25], ["Ni", "2d", 0, 0.5, 0.75], ["Si", "4e", 0, 0, 0.3759]], "relaxed_in": "r²SCAN", "starting_structure": "a calculated one from the Open Quantum Materials Database"}, "ground_state": {"method": "r²SCAN", "program": "dft", "energy_above_hull_meV_per_atom": 12}, "notes_on_the_results": {"notes": ["By their coarse meshes of k-points, the list's energies can be several meV off.", "This is the lowest state found from six collinear starts. The list's distances and energies, per Mn, are from rougher runs with fewer k-points, on the structure relaxed from parallel spins. With the two compared states relaxed and with the full k-points, the best other state lies 25 meV per Mn higher. The best other state turns over less often than the simplest orders do, as with two layers up and two down, or unevenly, as with one spin in four. Against parallel spins, the lowest of the simplest lies at +74 meV per Mn with the full k-points. The list leaves out further states, from +95 up."]}}